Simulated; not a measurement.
{"formula": "BiSbTe2S", "space_group": "R3m", "property": "Seebeck coefficient against doping and temperature", "of": {"carriers": "electrons"}, "method": {"name": "Boltzmann equation at a constant relaxation time, on HSE06's bands with spin–orbit coupling, as our own script fitted them to its levels and r²SCAN's", "program": "The DFT code and BoltzTraP2 26.3.1", "known_error": "In our tests on five undoped semimetals at 300 K, it had the wrong sign in two, and missed the measured coefficients by 8 to 79 μV/K, while it gave another, Fe₂VAl, a false gap of about 1 eV. In later tests with the DFT code on ScAs and WSi₂, whose bands overlap by over 1 eV, it had the right signs, and missed their small coefficients by up to 7 μV/K. In our tests on 16 doped crystals with gaps under 1 eV in r²SCAN, it missed 66 measured coefficients by 20 μV/K in the median, and nine in ten by under 70."}, "notes": ["BoltzTraP2 interpolated the bands from 242 k-points that symmetry leaves distinct, and misses further points near the edges by about 7 meV.", "The undoped values hang on the gap, and the coefficient above all on the assumption that electrons and holes have the same relaxation time.", "Each mass is that of one parabolic band with as many electrons and the same conductivity or Seebeck coefficient. Those are of the electrons alone, and count the undoped crystal's own among them.", "The values without an axis are for grains of all orientations side by side.", "While one sign of carrier conducts, the coefficient depends on how the relaxation time changes with energy, and not on its length. The second set of values has scattering in proportion to the density of states, which in doped crystals missed measurements by more, nearly always falling short, and sometimes had the wrong sign.", "Doping only moves the Fermi level in the static crystal's bands, which is crude at 10²¹ per cm³. Phonon drag and polarons are left out, and whether the crystal can be so doped or so heated isn't calculated.", "The remaining notes are on the crystal's structure and ground state.", "The ground state's two gaps alone don't show whether spin–orbit coupling has inverted the bands.", "Without spin–orbit coupling, the gap in r²SCAN+rVV10 of a compound of Pb, Bi or Po can be far wider than the real one, as it is in PbTe and Bi₂Te₃.", "With spin–orbit coupling a gap in r²SCAN+rVV10 is usually too narrow, unless the bands are inverted, so it needn't be nearer the real one than the gap without."], "caution": "Some of these results are doubtful; see the notes after them.", "values": {"net_doping_per_cm3": [1e+18, 1e+19, 1e+20, 1e+21], "seebeck_coefficient_microvolt_per_K": {"300 K": [-143, -76, -42, null], "600 K": [-93, -145, -77, null], "900 K": [-45, -134, -112, null]}, "seebeck_coefficient_with_scattering_by_density_of_states_microvolt_per_K": {"300 K": [-74, -5, -13, null], "600 K": [-58, -29, -9, null], "900 K": [-52, -43, -9, null]}, "seebeck_coefficient_by_axis_microvolt_per_K": {"a": {"300 K": [-154, -78, -43, null], "600 K": [-117, -150, -77, null], "900 K": [-75, -149, -110, null]}, "c": {"300 K": [-81, -49, -4, null], "600 K": [57, -77, -65, null], "900 K": [175, 41, -151, null]}}, "conductivity_over_relaxation_time_1e18_per_ohm_m_s": {"300 K": [0.35, 2.3, 12, null], "600 K": [0.67, 2.0, 11, null], "900 K": [1.7, 2.3, 11, null]}, "conductivity_over_relaxation_time_by_axis_1e18_per_ohm_m_s": {"a": {"300 K": [0.45, 3.1, 17, null], "600 K": [0.87, 2.8, 16, null], "900 K": [2.2, 3.1, 15, null]}, "c": {"300 K": [0.17, 0.5, 1.1, null], "600 K": [0.27, 0.44, 1.2, null], "900 K": [0.6, 0.56, 1.4, null]}}, "undoped_seebeck_coefficient_microvolt_per_K": {"300 K": -33, "600 K": -40, "900 K": -29}, "undoped_seebeck_coefficient_with_scattering_by_density_of_states_microvolt_per_K": {"300 K": -42, "600 K": -53, "900 K": -52}, "undoped_seebeck_coefficient_by_axis_microvolt_per_K": {"a": {"300 K": -53, "600 K": -67, "900 K": -60}, "c": {"300 K": 38, "600 K": 107, "900 K": 189}}, "undoped_conductivity_over_relaxation_time_1e18_per_ohm_m_s": {"300 K": 0.15, "600 K": 0.61, "900 K": 1.6}, "undoped_conductivity_over_relaxation_time_by_axis_1e18_per_ohm_m_s": {"a": {"300 K": 0.18, "600 K": 0.77, "900 K": 2.2}, "c": {"300 K": 0.1, "600 K": 0.28, "900 K": 0.62}}, "undoped_carriers_of_each_sign_per_cm3": {"300 K": 2.3e+17, "600 K": 1.6e+18, "900 K": 6.4e+18}, "fermi_level_above_the_conduction_band_bottom_eV": {"300 K": [0.03, 0.16, 0.37, null], "600 K": [0.01, 0.13, 0.36, null], "900 K": [0.03, 0.09, 0.33, null]}, "conductivity_mass_in_electron_masses": {"300 K": [0.085, 0.12, 0.24, null], "600 K": [0.12, 0.14, 0.25, null], "900 K": [0.17, 0.18, 0.27, null]}, "seebeck_mass_in_electron_masses": {"300 K": [0.069, 0.12, 0.3, null], "600 K": [0.11, 0.15, 0.29, null], "900 K": [0.17, 0.19, 0.3, null]}, "highest_power_factor_over_relaxation_time_1e10_W_per_m_K2_s": {"300 K": 2.1, "600 K": 6.7, "900 K": 15}, "doping_at_that_power_factor_per_cm3": {"300 K": 8e+19, "600 K": 8e+19, "900 K": 3e+20}, "seebeck_coefficient_at_that_power_factor_microvolt_per_K": {"300 K": -45, "600 K": -84, "900 K": -84}, "with_a_coefficient_of_at_least_100_microvolt_per_K": {"highest_power_factor_over_relaxation_time_1e10_W_per_m_K2_s": {"300 K": 1.1, "600 K": 6.3, "900 K": 14}, "doping_at_that_power_factor_per_cm3": {"300 K": 4e+18, "600 K": 4e+19, "900 K": 1e+20}, "seebeck_coefficient_at_that_power_factor_microvolt_per_K": {"300 K": -101, "600 K": -100, "900 K": -101}}, "gap_of_these_bands_eV": 0.05}, "structure": {"cell": {"a": 4.206, "c": 30.29}, "sites": [["Bi", "3a", 0, 0, 0], ["Sb", "3a", 0, 0, 0.2211], ["Te", "3a", 0, 0, 0.3928], ["Te", "3a", 0, 0, 0.8311], ["S", "3a", 0, 0, 0.6092]], "relaxed_in": "r²SCAN+rVV10", "starting_structure": "a calculated one, made by putting other elements into a structure from the Materials Project or the Crystallography Open Database and relaxing it with the learned potential PET-OMat"}, "ground_state": {"method": "r²SCAN+rVV10", "program": "dft", "energy_above_hull_meV_per_atom": 5, "magnetic_order": "none"}, "notes_on_the_results": {"notes": ["The bands are r²SCAN's, corrected by a fit to HSE06's own levels at 42 k-points. Near the edges the fit misses a point that is left out of it by about 4 meV, on average.", "The bands have a gap of 0.05 eV, against a gap of 0.08 eV in r²SCAN with spin–orbit coupling. A narrow gap or an overlap can change much with the method, and these results with it.", "Within 0.3 eV of their bottom, the conduction bands have minima at a point near k = (0, 0.01, 0.07) (one valley, in one spin–orbit branch). Here k is in the reciprocal axes of the conventional cell. Valleys with a barrier of under 15 meV between them count as one. Where the coupling parts the spins, a valley that is named for a point may lie beside it.", "The undoped crystal's own electrons and holes change the coefficient by 10 μV/K or more up to 10¹⁸ per cm³ at 300 K, up to 10¹⁸ at 600 K and up to 10¹⁹ at 900 K, and the second set's often at heavier doping and lower temperature too. Those values hang on the gap, and on giving electrons and holes the same relaxation time.", "A null Seebeck coefficient at one doping is where the Fermi level would lie over 0.5 eV beyond the gap, which wasn't calculated.", "The highest power factor is sought among the dopings of 10¹⁷ to 10²¹ per cm³ that give the coefficient the carriers' own sign, and leave the Fermi level within 0.5 eV of the gap. At 900 K it is still rising at one of those limits. At 300, 600 and 900 K its coefficient is under 100 μV/K in size, so the carriers' own conduction of heat would leave a poor thermoelectric.", "The remaining notes are on the crystal's structure and ground state.", "The crystal's relaxation moved far from the starting structure."]}, "run_times": {"this_property": ["r²SCAN single point, 2 runs (5 atoms): 8 s (100 k-points) and 14 s (338 k-points) on 4 vCPUs (AMD EPYC).", "r²SCAN single point with band energies, 2 runs (5 atoms, 169 k-points): 10 s (bands at 3 k-points) and 16 s (bands at 88 k-points) on 4 vCPUs (AMD EPYC).", "r²SCAN+SOC single point with band energies, 4 runs (5 atoms, 121 k-points): from 10 s (bands at 42 k-points) to 27 s (bands at 146 k-points) on 16 vCPUs (AMD EPYC), summing to 63 s.", "r²SCAN+SOC single point with band energies, 2 runs (5 atoms, 121 k-points): 14 s (bands at 6 k-points) and 19 s (bands at 8 k-points) on 4 vCPUs (AMD EPYC).", "Gaussian-process model of a hybrid's correction to the bands, 3 runs: 1 s each on 4 vCPUs (Intel Xeon), summing to 3 s.", "HSE06+SOC single point with band energies, 2 runs (5 atoms, 49 k-points, light settings): 1.8 min (bands at 15 k-points) and 2.1 min (bands at 19 k-points) on 16 vCPUs (AMD EPYC).", "BoltzTraP2, band interpolation and Boltzmann transport (5 atoms, 10 bands, 242 irreducible k-points): 15 s on 4 vCPUs (Intel Xeon).", "BoltzTraP2, band interpolation and search for valleys (5 atoms, 10 bands, 242 irreducible k-points): 16 s on 4 vCPUs (Intel Xeon).", "Together these used 86 vCPU-minutes."]}}